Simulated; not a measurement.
{"formula": "La2PdAu3Ge4", "space_group": "P-4m2", "property": "orbital make-up of the electronic states", "method": {"name": "r²SCAN, with Löwdin's projections of the states", "program": "our DFT code", "known_error": "In our tests on 61 crystals, our DFT code and VASP agreed within 0.05 eV on a centre and 1 point on a share nine times in ten, but another choice of orbitals often changes a share by 10 to 60% of itself, and typically moves a centre by 0.1 eV, or by 0.3 for an early metal's d and 0.7 for a metal's p."}, "notes": ["Our DFT code projects the states on free atoms' orbitals, made orthogonal by Löwdin's method, and our own script averages over energy, so counts and shares are approximate.", "A shell's centre is the mean energy of the middle 80% of its filled states, over all its element's atoms, and its marks are the means around their 10% and 90% points. Its count includes its share of the bonds, so a formally empty shell has one too.", "Energies are from the Fermi level, and states are counted down to −12 eV, or −17 for La 5d, Ge 4s and Ge 4p. A shell may have gaps between its marks, so its centre is a mean and needn't be a level. Weight in a distant band can pull a mark far out, and the centre too.", "Densities of states are of both spins, and are converged to about 5%, except beside narrow peaks and in dips. Those at the Fermi level are averaged over about 0.1 eV, so beside a steep edge they take in its tail.", "The rest of the states lies in shells that aren't named, such as most elements' outer s, or in no orbital, as between the atoms. Most metals' empty p shells aren't projected on, so their neighbours' counts and shares take in part of that weight.", "The d shell of La is wide enough to take in part of the neighbours' states, so its weight in the filled states and at the Fermi level can be too high.", "The f shell of La is empty in the free atom, so its count is mixed in from other states, and its weight in the filled states and at the Fermi level depends much on the projection.", "These states are calculated without spin–orbit coupling, which would split Au 5d."], "values": {"filled_shells": {"La 5d": {"electrons_per_atom": 2.1, "centre_eV": -2.64, "lower_mark_eV": -8.0, "upper_mark_eV": -0.4}, "La 4f": {"electrons_per_atom": 0.2, "centre_eV": -1.94, "lower_mark_eV": -5.9, "upper_mark_eV": -0.2}, "Pd 4d": {"electrons_per_atom": 9.3, "centre_eV": -3.13, "lower_mark_eV": -4.6, "upper_mark_eV": -1.5}, "Au 5d": {"electrons_per_atom": 9.5, "centre_eV": -5.49, "lower_mark_eV": -6.7, "upper_mark_eV": -3.6}, "Ge 4s": {"electrons_per_atom": 1.5, "centre_eV": -8.71, "lower_mark_eV": -10.9, "upper_mark_eV": -2.5}, "Ge 4p": {"electrons_per_atom": 2.9, "centre_eV": -3.41, "lower_mark_eV": -6.7, "upper_mark_eV": -0.6}}, "states_at_the_fermi_level_per_eV_per_atom": 0.44, "mean_states_per_eV_per_atom_in_ranges_from_the_fermi_level": {"−1.5 to 0 eV": 0.51, "−0.3 to 0 eV": 0.43, "0 to 0.3 eV": 0.33, "0 to 1.5 eV": 0.33}, "shares_at_the_fermi_level_percent": {"Ge 4p": 37, "La 5d": 28, "Au 5d": 9, "Pd 4d": 7, "Ge 4s": 6, "La 4f": 5, "the rest": 8}, "states_at_the_fermi_level_per_eV_per_atom_of_its_element": {"La 5d": 0.61, "La 4f": 0.11, "Pd 4d": 0.33, "Au 5d": 0.12, "Ge 4s": 0.065, "Ge 4p": 0.41}}, "structure": {"cell": {"a": 4.445, "c": 10.468}, "sites": [["La", "2g", 0, 0.5, 0.2443], ["Pd", "1a", 0, 0, 0], ["Au", "1b", 0.5, 0.5, 0], ["Au", "2g", 0, 0.5, 0.6312], ["Ge", "1c", 0.5, 0.5, 0.5], ["Ge", "1d", 0, 0, 0.5], ["Ge", "2g", 0, 0.5, 0.8728]], "relaxed_in": "r²SCAN", "starting_structure": "a calculated one from the Alexandria database"}, "ground_state": {"method": "r²SCAN", "program": "our DFT code", "energy_above_hull_meV_per_atom": 18, "magnetic_order": "none"}, "notes_on_the_results": {"notes": ["Within 1.5 eV of the Fermi level the density of states, per eV and atom and averaged over about 0.1 eV, is highest (0.58) at −1.35 eV. Within 1.5 eV of the Fermi level it is lowest (0.22) at +0.75 eV."]}, "run_times": {"this_property": ["Our DFT code, r²SCAN single point with density of states (10 atoms, 256 k-points, 1,575-point k-mesh for the density of states): 27 s on 16 vCPUs (AMD EPYC)."]}}